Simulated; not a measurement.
{"formula": "TiPd9Sb2", "space_group": "P4/mmm", "property": "orbital make-up of the electronic states", "method": {"name": "r²SCAN, with Löwdin's projections of the states", "program": "our DFT code", "known_error": "In our tests on 61 crystals, our DFT code and VASP agreed within 0.05 eV on a centre and 1 point on a share nine times in ten, but another choice of orbitals often changes a share by 10 to 60% of itself, and typically moves a centre by 0.1 eV, or by 0.3 for an early metal's d and 0.7 for a metal's p."}, "notes": ["Our DFT code projects the states on free atoms' orbitals, made orthogonal by Löwdin's method, and our own script averages over energy, so counts and shares are approximate.", "A shell's centre is the mean energy of the middle 80% of its filled states, over all its element's atoms, and its marks are the means around their 10% and 90% points. Its count includes its share of the bonds, so a formally empty shell has one too.", "Energies are from the Fermi level, and states are counted down to −12 eV, or −17 for Ti 3d, Sb 5s and Sb 5p. A shell may have gaps between its marks, so its centre is a mean and needn't be a level. Weight in a distant band can pull a mark far out, and the centre too.", "Densities of states are of both spins, and are converged to about 5%, except beside narrow peaks and in dips. Those at the Fermi level are averaged over about 0.1 eV, so beside a steep edge they take in its tail.", "The rest of the states lies in shells that aren't named, such as most elements' outer s, or in no orbital, as between the atoms. Most metals' empty p shells aren't projected on, so their neighbours' counts and shares take in part of that weight.", "These states are calculated without spin–orbit coupling, which would split Sb 5p."], "values": {"filled_shells": {"Ti 3d": {"electrons_per_atom": 2.6, "centre_eV": -2.79, "lower_mark_eV": -5.1, "upper_mark_eV": -0.6}, "Pd 4d": {"electrons_per_atom": 9.3, "centre_eV": -3.22, "lower_mark_eV": -5.2, "upper_mark_eV": -1.4}, "Sb 5s": {"electrons_per_atom": 1.6, "centre_eV": -10.16, "lower_mark_eV": -11.7, "upper_mark_eV": -2.2}, "Sb 5p": {"electrons_per_atom": 3.1, "centre_eV": -4.91, "lower_mark_eV": -6.7, "upper_mark_eV": -1.0}}, "states_at_the_fermi_level_per_eV_per_atom": 0.6, "mean_states_per_eV_per_atom_in_ranges_from_the_fermi_level": {"−1.5 to 0 eV": 0.64, "−0.3 to 0 eV": 0.42, "0 to 0.3 eV": 0.62, "0 to 1.5 eV": 0.71}, "shares_at_the_fermi_level_percent": {"Pd 4d": 50, "Sb 5p": 27, "Ti 3d": 14, "Sb 5s": 1, "the rest": 9}, "states_at_the_fermi_level_per_eV_per_atom_of_its_element": {"Ti 3d": 0.99, "Pd 4d": 0.4, "Sb 5s": 0.036, "Sb 5p": 0.97}}, "structure": {"cell": {"a": 3.979, "c": 11.937}, "sites": [["Ti", "1a", 0, 0, 0], ["Pd", "1c", 0.5, 0.5, 0], ["Pd", "2e", 0, 0.5, 0.5], ["Pd", "2h", 0.5, 0.5, 0.3294], ["Pd", "4i", 0, 0.5, 0.1569], ["Sb", "2g", 0, 0, 0.331]], "relaxed_in": "r²SCAN", "starting_structure": "a calculated one from the Alexandria database"}, "ground_state": {"method": "r²SCAN", "program": "our DFT code", "energy_above_hull_meV_per_atom": 49, "magnetic_order": "none"}, "notes_on_the_results": {"notes": ["Within 1.5 eV of the Fermi level the density of states, per eV and atom and averaged over about 0.1 eV, is highest (1.07) at the lower end of that range. Within 1.5 eV of the Fermi level it is lowest (0.21) at −0.35 eV."]}, "run_times": {"this_property": ["Our DFT code, r²SCAN single point with density of states (12 atoms, 243 k-points, 1,734-point k-mesh for the density of states): 18 s on 16 vCPUs (AMD EPYC)."]}}